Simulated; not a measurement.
{"formula": "NiCO3", "space_group": "R-3c", "property": "electric field gradients and quadrupole couplings", "method": {"name": "r²SCAN+U (U = 2.4 eV on Ni)", "program": "our DFT code", "known_error": "In our tests on 74 crystals, none a known magnet or with a U, 83 quadrupole couplings lay typically 10% from the measured ones, but small ones can be far off, and in four salts with nearly degenerate d orbitals Fe's Mössbauer splittings were mostly 1.6 to 3 times too large."}, "notes": ["The gradients are for atoms at rest. Vzz is the tensor's principal value of largest size. A coupling is the size of eQVzz/h, for the isotope's tabulated quadrupole moment Q (Stone, IAEA, INDC(NDS)-0833, 2021).", "The gradient at Ni is less sure than the known error says. In our repeats of gradients over 0.3 × 10²¹ V/m² that passed our other checks, our DFT code's and VASP's sizes differed by over a quarter at 17 of 48 sites of Ni and 12 of 44 of Ir, against 4% of all others.", "The gradients are those of the magnetic state, whose order, uneven filling of the orbitals or slight distortion can give a site a gradient or an asymmetry that the structure's symmetry forbids. Where it makes a site's atoms differ, the largest is given. An NQR line leaves out the hyperfine field of that order, which would split it.", "The remaining notes are on the crystal's structure and ground state.", "In our tests on oxides of divalent Mn or Ni, the gap in r²SCAN with a U was mostly too narrow, by up to 1.8 eV.", "r²SCAN+U can choose the wrong magnetic order, or give one to a crystal that really has none."], "caution": "Some of these results are doubtful; see the notes after them.", "structure": {"cell": {"a": 4.608, "c": 14.694}, "sites": [["Ni", "6b", 0, 0, 0], ["C", "6a", 0, 0, 0.25], ["O", "18e", 0.2787, 0, 0.25]], "relaxed_in": "r²SCAN+U (U = 2.4 eV on Ni)", "starting_structure": "a measured one from the Crystallography Open Database"}, "values": {"sites": {"Ni": {"Vzz_1e21_V_per_m2": -0.34, "asymmetry": 0.0, "isotope": "61Ni", "quadrupole_coupling_size_MHz": 1.32, "highest_NQR_line_MHz": 0.658}, "C": {"Vzz_1e21_V_per_m2": 2.91, "asymmetry": 0.0}, "O": {"Vzz_1e21_V_per_m2": 12.0, "asymmetry": 0.98, "isotope": "17O", "quadrupole_coupling_size_MHz": 7.45, "highest_NQR_line_MHz": 1.98}}}, "ground_state": {"method": "r²SCAN+U", "program": "our DFT code", "energy_above_hull_meV_per_atom": 0, "magnetic_order": "antiferromagnetic"}, "notes_on_the_results": {"notes": ["By Löwdin's projections, O's p orbital along the axis of Vzz holds 1.45 electrons, and the two across it 1.75 each on average. These counts move charge from anions to cations, so they compare only between sites with like neighbours, and to about 0.03 electron. They can explain a change of tens of percent in a gradient, but no smaller one.", "Where the asymmetry is near 1, Vzz's sign and axis say little.", "The remaining notes are on the crystal's structure and ground state.", "In rougher runs, whose k-points may differ, another magnetic order has nearly the lowest one's energy, and a gap in r²SCAN+U that is about 0.4 eV narrower."]}, "run_times": {"this_property": ["Our DFT code, r²SCAN+U single point with electric field gradients (10 atoms, 448 k-points, spin-polarised): 22 s on 4 vCPUs (AMD EPYC).", "Our DFT code, r²SCAN+U single point (10 atoms, 448 k-points, spin-polarised): 21 s on 4 vCPUs (AMD EPYC).", "Together these used 2.9 vCPU-minutes."]}}